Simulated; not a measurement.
{"formula": "MgCdSi2As4", "space_group": "I-4", "property": "orbital make-up of the electronic states", "method": {"name": "r²SCAN, with Löwdin's projections of the states", "program": "our DFT code", "known_error": "In our tests on 61 crystals, our DFT code and VASP agreed within 0.05 eV on a centre and 1 point on a share nine times in ten, but another choice of orbitals often changes a share by 10 to 60% of itself, and typically moves a centre by 0.1 eV, or by 0.3 for an early metal's d and 0.7 for a metal's p."}, "notes": ["Our DFT code projects the states on free atoms' orbitals, made orthogonal by Löwdin's method, and our own script averages over energy, so counts and shares are approximate.", "A shell's centre is the mean energy of the middle 80% of its filled states, over all its element's atoms, and its marks are the means around their 10% and 90% points. Its count includes its share of the bonds, so a formally empty shell has one too.", "In our tests against measurement (in arXiv:1505.05245 and arXiv:2007.11150), r²SCAN put the d states of Zn and Cd 1.6 to 3.2 eV too high.", "Energies are from the valence-band top, and states are counted down to −17 eV. A shell may have gaps between its marks, so its centre is a mean and needn't be a level. Weight in a distant band can pull a mark far out, and the centre too.", "The shares of the highest filled and the lowest empty state are means over any states that are degenerate with them. Those within 0.3 eV can differ, since a flatter band nearby can outweigh that state.", "The rest of the states lies in shells that aren't named, such as most elements' outer s, or in no orbital, as between the atoms. Most metals' empty p shells aren't projected on, so their neighbours' counts and shares take in part of that weight.", "The remaining notes are on the crystal's structure and ground state.", "The gap in r²SCAN is typically 20 to 30% too narrow, by our tests."], "values": {"filled_shells": {"Cd 4d": {"electrons_per_atom": 10.0, "centre_eV": -8.31, "lower_mark_eV": -8.5, "upper_mark_eV": -8.0}, "Si 3p": {"electrons_per_atom": 2.4, "centre_eV": null, "lower_mark_eV": null, "upper_mark_eV": -1.8}, "As 4s": {"electrons_per_atom": 1.6, "centre_eV": -10.67, "lower_mark_eV": -12.5, "upper_mark_eV": -4.9}, "As 4p": {"electrons_per_atom": 4.1, "centre_eV": -2.52, "lower_mark_eV": -6.1, "upper_mark_eV": -0.6}}, "shares_within_0.3_eV_of_the_valence_band_top_percent": {"As 4p": 90, "Si 3p": 3, "Cd 4d": 1, "As 4s": 1, "the rest": 5}, "shares_within_0.3_eV_of_the_conduction_band_bottom_percent": {"Si 3p": 37, "As 4p": 16, "As 4s": 11, "the rest": 37}, "shares_of_the_highest_filled_state_percent": {"As 4p": 90, "Si 3p": 3, "Cd 4d": 1, "the rest": 5}, "shares_of_the_lowest_empty_state_percent": {"Si 3p": 36, "As 4s": 15, "As 4p": 10, "the rest": 39}}, "structure": {"cell": {"a": 5.912, "c": 10.823}, "sites": [["Mg", "2a", 0, 0, 0], ["Cd", "2c", 0, 0.5, 0.25], ["Si", "2b", 0, 0, 0.5], ["Si", "2d", 0, 0.5, 0.75], ["As", "8g", 0.2114, 0.2535, 0.6229]], "relaxed_in": "r²SCAN", "starting_structure": "a calculated one from the Open Quantum Materials Database"}, "ground_state": {"method": "r²SCAN", "program": "our DFT code", "energy_above_hull_meV_per_atom": 0, "magnetic_order": "none"}, "notes_on_the_results": {"notes": ["Part of Si 3p lies far down, among the s bands, which pull its lower mark down to −11.1 eV, and can pull its centre too, which comes out at −4.94 eV, so neither is given as a value."]}, "run_times": {"this_property": ["Our DFT code, r²SCAN single point with density of states (8 atoms, 5×5×5 k-mesh, 11×11×11 k-mesh for the density of states): 29 s on 16 vCPUs (Intel Xeon)."]}}